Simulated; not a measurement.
{"formula": "Ba2NiSn3", "space_group": "Fmmm", "property": "electric field gradients and quadrupole couplings", "method": {"name": "r²SCAN", "program": "dft", "known_error": "In our tests on 74 crystals, 83 quadrupole couplings of various elements lay typically 10% from the measured ones, and within 25% four times in five, though small ones can be far off."}, "notes": ["The gradients are for atoms at rest. Vzz is the tensor's principal value of largest size. A coupling is the size of eQVzz/h, for the isotope's tabulated quadrupole moment Q (Stone, IAEA, INDC(NDS)-0833, 2021). A site's number counts its element's sites in the structure's order.", "Spin–orbit coupling is left out, which can move the gradients at and beside Sn. In our tests it moved some heavy elements' by next to nothing, and Bi's in Bi₂Se₃ by over half."], "caution": "Some of these results are doubtful; see the notes after them.", "structure": {"cell": {"a": 9.296, "b": 10.347, "c": 16.181}, "sites": [["Ba", "8f", 0.25, 0.25, 0.25], ["Ba", "8h", 0, 0.258, 0], ["Ni", "8i", 0, 0, 0.1684], ["Sn", "8i", 0, 0, 0.322], ["Sn", "16n", 0.2289, 0, 0.0892]], "relaxed_in": "r²SCAN", "starting_structure": "a guess, made by putting other elements into a known structure and scaling its cell"}, "values": {"sites": {"Ba1": {"Vzz_1e21_V_per_m2": -3.53, "asymmetry": 0.05, "Vzz_axis": "along b", "isotope": "137Ba", "quadrupole_coupling_size_MHz": 20.2, "highest_NQR_line_MHz": 10.1}, "Ba2": {"Vzz_1e21_V_per_m2": -1.64, "asymmetry": 0.07, "Vzz_axis": "along b", "isotope": "137Ba", "quadrupole_coupling_size_MHz": 9.34, "highest_NQR_line_MHz": 4.68}, "Ni": {"Vzz_1e21_V_per_m2": null}, "Sn1": {"Vzz_1e21_V_per_m2": 12.8, "asymmetry": 0.0}, "Sn2": {"Vzz_1e21_V_per_m2": 12.4, "asymmetry": 0.04}}}, "ground_state": {"method": "r²SCAN", "program": "dft", "energy_above_hull_meV_per_atom": 65, "magnetic_order": "none"}, "notes_on_the_results": {"notes": ["In 10²¹ V/m², Vzz comes out as +0.54 (asymmetry 0.28) at Ni. That isn't given as a value, since it changes much with the k-points.", "At Sn1 and Sn2, a coarser mesh of k-points may change the gradient by up to a quarter, or by 0.04 × 10²¹ V/m² where it is small."]}, "run_times": {"this_property": ["r²SCAN single point with electric field gradients, 2 runs (12 atoms): 15 s (480 k-points) and 16 s (243 k-points) on 16 vCPUs."]}}